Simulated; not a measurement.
{"formula": "Am3CmZr4O14", "space_group": "R-3m", "property": "refractive index and optical absorption", "method": {"name": "r²SCAN by independent particles, moved to HSE06's gap, without excitons, local fields, phonons or spin–orbit coupling", "program": "dft", "known_error": "We have no test on magnets, and in our tests on 54 other crystals with direct gaps over 1.2 eV, it missed the refractive index measured below the gap by 3% on average."}, "notes": ["Spin–orbit coupling, which is left out, splits a partly filled f shell, and may change the gap and this spectrum markedly.", "The onsets share the error of HSE06's gap. We have no test on such magnets, and in our tests on four magnetic dioxides of actinides HSE06 missed the measured gap by 0.3 eV on average.", "The remaining notes are on the crystal's structure and ground state.", "Nearly all the compounds of Am and Cm from which the hull is built are copies of like elements' compounds, so a missing competing phase is likelier than usual.", "A partly filled 5f shell has several states in r²SCAN, and a calculation can end in one that is up to 0.1 eV per atom above the lowest, with another gap and another ranking of the magnetic orders. In our tests against measurement, r²SCAN bound trivalent americium too weakly, by about 0.8 eV for each Am atom, and tetravalent by 0.4. So it can make americium divalent where it really isn't.", "The ground state's moments on americium are the spins alone, without the orbital moments that spin–orbit coupling brings. In trivalent americium, the usual kind, the orbital moment cancels the spin, so americium may really have no moment.", "r²SCAN puts the filled 5f levels of americium too high and the empty ones too low, so the real gap may be much wider than r²SCAN's, as it was by 1.5 to 2 eV in our tests of three dioxides.", "With spin–orbit coupling a gap in r²SCAN is usually too narrow, so it needn't be nearer the real one than the gap without.", "r²SCAN can choose the wrong magnetic order, or give one to a crystal that really has none."], "caution": "Some of these results are doubtful; see the notes after them.", "structure": {"cell": {"a": 7.537, "c": 18.492}, "sites": [["Am", "9d", 0.5, 0, 0.5], ["Cm", "3a", 0, 0, 0], ["Zr", "3b", 0, 0, 0.5], ["Zr", "9e", 0.5, 0, 0], ["O", "6c", 0, 0, 0.1255], ["O", "18h", 0.1404, 0.8596, 0.4452], ["O", "18h", 0.1405, 0.8595, 0.6947]], "relaxed_in": "r²SCAN", "starting_structure": "a guess, made by putting other elements into another crystal's structure, with its cell estimated from like compounds, by learned potentials and a fit to DFT's volumes"}, "values": {"refractive_index_at_long_wavelengths": 2.06, "electronic_permittivity": 4.23, "refractive_index_at_589_nm": 2.11, "refractive_index_at_589_nm_by_polarisation": {"across c": 2.12, "along c": 2.07}, "birefringence_at_long_wavelengths": 0.04, "birefringence_at_589_nm": 0.059, "abbe_number": 25, "onset_of_direct_absorption_at_1_per_μm_eV": 3.2, "onset_above_band_gap_eV": 0.09, "onset_of_direct_absorption_at_10_per_μm_eV": 3.27, "direct_absorption_at_589_nm_per_μm": 0, "efficiency_of_an_ideal_solar_cell_0.5_μm_thick_by_direct_absorption_percent": 2.7}, "ground_state": {"method": "r²SCAN", "program": "dft", "energy_above_hull_meV_per_atom": 0, "magnetic_order": "ferrimagnetic"}, "notes_on_the_results": {"notes": ["Every transition is moved up by 2.45 eV, which makes the least direct gap 3.12 eV, as in HSE06. That is also its band gap.", "The transition across r²SCAN's least direct gap, at Γ, is forbidden or nearly so: its Kane energy 2|p|²/m is under 0.01 eV. No transition at that point up to 3.0 eV higher has a mean Kane energy of 1 eV.", "The polarisations' onsets lie close together: their spread, from where one reaches 1 per μm to where all do, is 0.04 eV.", "Up to 10 eV, the mean ε₂, smoothed by 0.1 eV, has 6 peaks, of which the lowest in energy and the most prominent are 0.95 at 3.3 eV, 1.2 at 3.7 eV, 2.0 at 6.5 eV and 6.0 at 9.2 eV.", "Sunlight (AM1.5G) offers 1.3 mA/cm² above the band gap of 3.12 eV, of which a film 500 nm thick on a mirror, with no reflection at its front, absorbs 1.0. With only the radiative loss of a perfect absorber with that gap, a film's efficiency would be 2.7%. That is as uncertain as the absorption near the edge.", "The shift exceeds the gap that it corrects, so the strength of the absorption near the edge is uncertain. Where that absorption is strong, the index is uncertain too, even at long wavelengths. In a magnet one shift for all transitions is crude, and those within an ion's own shell, which colour many such crystals, are missing. With Am and Cm, spin–orbit coupling could lower the edge by anything from almost nothing to about 1.2 eV, and no value from this spectrum is corrected for that. If p, d or f levels of Am and Cm form a band edge, spin–orbit coupling mixes them, which can brighten a weak or forbidden transition, though not one that parity forbids. r²SCAN misplaces the f levels of Am and Cm, so the transitions from or to them are unreliable."]}, "run_times": {"this_property": ["HSE06 single point with band energies, 2 runs (22 atoms, 3×3×3 k-mesh, bands at 3 k-points, spin-polarised): 2.9 to 3.5 min each on 16 vCPUs (Intel Xeon).", "PBEsol+U single point, 2 runs (22 atoms, 2×2×2 k-mesh, spin-polarised): 17 to 20 s each on 4 vCPUs (Intel Xeon).", "PBEsol+U search for the lowest filling of the orbitals (22 atoms, 2×2×2 k-mesh, spin-polarised, light settings): 32 s on 4 vCPUs (Intel Xeon).", "r²SCAN single point with independent-particle optics, 2 runs (22 atoms, 5×5×5 k-mesh, spin-polarised): 37 s (1 k-point for the optics, 97 empty bands) and 18 min (134 empty bands, k·p interpolation between the k-points) on 16 vCPUs (Intel Xeon).", "Together these used 6.8 vCPU-hours."]}}